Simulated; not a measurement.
{"formula": "RbAlTiO4", "space_group": "Pna2_1", "property": "spin–orbit splittings at the band edges", "method": {"name": "r²SCAN with spin–orbit coupling", "program": "dft", "known_error": "In our tests on 11 semiconductors with no atom heavier than tellurium, r²SCAN's split-off energies were typically 5% under the measured ones (in Carrier and Wei, arXiv:cond-mat/0403409), while its gaps are usually too narrow, and its spin splittings have had only one test against measurement (Sakano et al., arXiv:1205.3005)."}, "notes": ["The bands, and so the gap, were made self-consistent with spin–orbit coupling, with no atom moved.", "Coordinates of k are in the reciprocal axes of the conventional cell.", "The remaining notes are on the crystal's structure and ground state.", "In a wide-gap oxide of Ti, V, Nb, Ta, Mo or W, the gap in r²SCAN is typically 0 to 15% below the measured edge of absorption, by our tests."], "values": {"r²SCAN_gap_without_the_coupling_eV": 5.16, "r²SCAN_gap_with_the_coupling_eV": 5.16, "valence_top_at": "near k = (0, 0.04, 0.21)", "conduction_bottom_at": "Γ", "valence_spin_splitting_meV": 0, "conduction_spin_splitting_meV": 0, "conduction_spin_splitting_coefficient_α_eV_Å": "under 0.05"}, "structure": {"cell": {"a": 8.823, "b": 9.625, "c": 5.619}, "sites": [["Rb", "4a", -0.0015, 0.2128, 0], ["Al", "4a", 0.2002, 0.5822, 0.0265], ["Ti", "4a", 0.1994, 0.4209, 0.5266], ["O", "4a", 0.0024, 0.5712, 0.0187], ["O", "4a", 0.227, 0.9608, 0.7318], ["O", "4a", 0.2287, 0.0475, 0.2406], ["O", "4a", 0.2467, 0.749, 0.1266]], "relaxed_in": "r²SCAN", "starting_structure": "a guess, made by putting other elements into another crystal's structure, and relaxing or resizing it with learned potentials"}, "ground_state": {"method": "r²SCAN", "program": "dft", "energy_above_hull_meV_per_atom": 5, "magnetic_order": "none"}, "notes_on_the_results": {"notes": ["Without the coupling, neither edge is a threefold level that lies clear of the other bands, so no split-off energy is given.", "Spins at the valence edge: the band's two branches lie within 1 meV of each other. The edge is a valley away from the k-points at which time reversal makes them meet, so it has no linear coefficient.", "Spins at the conduction edge: the band's two branches lie within 1 meV of each other. Near Γ they have no splitting that is linear in k, or one with a coefficient under 0.05 eV Å.", "The remaining notes are on the crystal's structure and ground state.", "The crystal lies 5 meV per atom above another structure of this formula, one from our own calculations in space group P6_3."]}, "run_times": {"this_property": ["r²SCAN+SOC single point with band energies (28 atoms, 24 k-points, with a search for the band edges over many further k-points): 4.5 min on 16 vCPUs (Intel Xeon)."]}}